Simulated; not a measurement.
{"formula": "NaTl2VCl6", "space_group": "C2/m", "property": "refractive index and optical absorption", "method": {"name": "r²SCAN+U+rVV10 by independent particles, moved to HSE06's gap, without excitons, local fields, phonons or spin–orbit coupling", "program": "dft", "known_error": "We have no test on magnets, and in our tests on 54 other crystals with direct gaps over 1.2 eV, it missed the refractive index measured below the gap by 3% on average."}, "notes": ["In a magnet one shift for all transitions is crude, and those within an ion's own shell, which colour many such crystals, are missing. If p, d or f levels of Tl form a band edge, spin–orbit coupling mixes them, which can brighten a weak or forbidden transition, though not one that parity forbids, and can shrink the spread between polarisations.", "The onsets share the error of HSE06's gap. In our tests on 44 magnetic insulators of 3d metals, HSE06 missed the measured gap, mostly an edge of absorption, by 0.7 eV on average, and was usually too wide.", "The remaining notes are on the crystal's structure and ground state.", "In our tests on five chlorides and bromides, the gap in r²SCAN with a U was up to 1.5 eV too narrow.", "r²SCAN+U+rVV10 can choose the wrong magnetic order, or give one to a crystal that really has none.", "With a U, an order of the d orbitals can distort a crystal far more than it really does."], "caution": "Some of these results are doubtful; see the notes after them.", "values": {"refractive_index_at_long_wavelengths": 1.86, "electronic_permittivity": 3.47, "refractive_index_at_589_nm": 1.91, "refractive_index_at_589_nm_by_polarisation": {"at 14° from c": 1.87, "at 15° from a": 1.92, "along b": 1.93}, "birefringence_at_long_wavelengths": 0.048, "birefringence_at_589_nm": 0.058, "abbe_number": 26, "onset_of_direct_absorption_at_1_per_μm_eV": 3.85, "onset_above_band_gap_eV": 0.97, "onset_of_direct_absorption_at_10_per_μm_eV": 4.18, "direct_absorption_at_589_nm_per_μm": 0, "efficiency_of_an_ideal_solar_cell_0.5_μm_thick_by_direct_absorption_percent": 0.5}, "structure": {"cell": {"a": 11.993, "b": 6.884, "c": 6.526, "beta": 90.65}, "sites": [["Na", "2a", 0, 0, 0], ["Tl", "4i", 0.3326, 0, 0.6712], ["V", "2c", 0, 0, 0.5], ["Cl", "4i", 0.1633, 0, 0.2893], ["Cl", "8j", 0.0813, 0.2453, 0.7127]], "relaxed_in": "r²SCAN+U+rVV10 (U = 1 eV on V)", "starting_structure": "a calculated one, made by putting other elements into a structure from the Materials Project or the Crystallography Open Database and relaxing it with the learned potential PET-OMat"}, "ground_state": {"method": "r²SCAN+U+rVV10", "program": "dft", "energy_above_hull_meV_per_atom": 19, "magnetic_order": "antiferromagnetic"}, "notes_on_the_results": {"notes": ["Every transition is moved up by 1.37 eV, which makes the least direct gap 3.00 eV, as in HSE06. The band gap in HSE06 is 2.87 eV, and without phonons nothing is absorbed between the two.", "The transition across r²SCAN+U+rVV10's least direct gap is forbidden or nearly so: its Kane energy 2|p|²/m is under 0.01 eV. The first transition at that point whose mean Kane energy is 1 eV or more lies 3.02 eV higher.", "Direct absorption that is under 1 per μm, but can still matter in a thick piece, begins at the least direct gap of 3.00 eV.", "Some polarisation reaches 1 per μm at 3.13 eV, but from 3.19 to 3.81 eV none does, and only at 4.10 eV do they all. The first polarisation lies along b and the last at 22° from c, 90° apart. In between, the strongest absorption falls back to 0.00 per μm, at 3.34 eV.", "Up to 10 eV, the mean ε₂, smoothed by 0.1 eV, has peaks of 0.76 at 4.2 eV and 6.3 at 8.0 eV.", "Sunlight (AM1.5G) offers 2.6 mA/cm² above the band gap of 2.87 eV, of which a film 500 nm thick on a mirror, with no reflection at its front, absorbs 0.2 by direct transitions. With only the radiative loss of a perfect absorber with that gap, a film's efficiency would be 0.5%.", "A weaker band lies below the main absorption, and the onset at 1 per μm may be either's.", "The remaining notes are on the crystal's structure and ground state.", "The crystal's relaxation began in space group P-3m1 with 10 atoms in the primitive cell, and didn't keep that symmetry.", "The crystal lies 19 meV per atom above another structure of this formula, one from Alexandria in space group R-3."]}, "run_times": {"this_property": ["HSE06 single point with band energies (20 atoms, 18 k-points, bands at 5 k-points, spin-polarised): 92 s on 16 vCPUs (AMD EPYC).", "r²SCAN+U+rVV10 single point with independent-particle optics (20 atoms, 96 k-points, 48-point k-mesh for the optics, 197 bands, k·p interpolation between the k-points, spin-polarised): 87 s on 16 vCPUs (AMD EPYC).", "r²SCAN+U+rVV10 single point with independent-particle optics (20 atoms, 96 k-points, 1 k-point for the optics, 46 empty bands, spin-polarised): 86 s on 16 vCPUs (AMD EPYC).", "Together these used 71 vCPU-minutes."]}}